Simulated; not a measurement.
{"formula": "SrHf3As4", "space_group": "P6_3/mmc", "property": "relaxed structure and formation energy", "method": {"name": "r²SCAN", "program": "dft", "known_error": "On compounds other than oxides and halides in our tests, it missed measured formation enthalpies by 0.06 eV per atom and volumes by 1.6% on average. Its competing phases and elements may have used any of our builds. Put on one zero, their energies agreed within 0.13 meV per atom in nine of ten, but about one magnetic run in fifty ended in another state."}, "notes": ["A learned potential took the relaxation's first steps, and DFT finished it. No distortion of lower symmetry was looked for, except any that an order of spins or orbitals brings, so the crystal may be unstable against one.", "The values with spin–orbit coupling rest on a further run, with no atom moved. All the others leave it out.", "The hull is built from a list of measured and predicted phases of these elements, in the same method. Most of those were relaxed by a learned potential and then loosely by DFT, which in a few left the potential's cell as it was.", "In our tests the cohesive energies of 22 transition metals missed by 0.4 eV per atom on average, and a compound carries its elements' errors in proportion.", "The states at the Fermi level are averaged over about 0.1 eV.", "A label such as Hf1 counts that element's sites, in the structure's order.", "The formation energy is relative to fcc Sr (ferromagnetic in r²SCAN, unlike the real metal; the moments lower that metal by about 8 meV per Sr atom), hcp Hf and black As (not its usual form).", "Our list of phases has no other structure of this formula, so none was compared."], "structure": {"cell": {"a": 3.907, "c": 26.55}, "sites": [["Sr", "2c", "1/3", "2/3", 0.25], ["Hf", "2a", 0, 0, 0], ["Hf", "4f", "1/3", "2/3", 0.615], ["As", "4e", 0, 0, 0.1716], ["As", "4f", "1/3", "2/3", 0.0573]], "relaxed_in": "r²SCAN", "before_relaxation": {"source": "a calculated one from the Alexandria database", "space_group": "P6_3/mmc", "cell": {"a": 3.922, "c": 26.62}, "sites": [["Sr", "2c", "1/3", "2/3", 0.25], ["Hf", "2a", 0, 0, 0], ["Hf", "4f", "1/3", "2/3", 0.6146], ["As", "4e", 0, 0, 0.1716], ["As", "4f", "1/3", "2/3", 0.0572]]}}, "values": {"formation_energy_eV_per_atom": -1.192, "energy_above_hull_meV_per_atom": 47, "cohesive_energy_eV_per_atom": 5.24, "band_gap_eV": 0.0, "states_at_fermi_level_per_eV_per_atom": 0.29, "unenhanced_sommerfeld_coefficient_mJ_per_K2_per_mol_of_atoms": 0.68, "density_g_per_cm3": 8.73, "volume_Å3_per_atom": 21.93, "magnetic_order": "none", "formation_energy_with_spin_orbit_eV_per_atom": -1.19, "band_gap_with_spin_orbit_eV": 0.0, "states_at_fermi_level_with_spin_orbit_per_eV_per_atom": 0.29, "dimensions_of_bonding": 3, "is_polar": false, "nearest_neighbours_Å": {"Hf–As": 2.71, "Sr–As": 3.07}, "neighbours": {"Sr": "6 As at 3.07 Å [SrAs₆ trigonal prism]", "Hf1": "6 As at 2.72 Å [HfAs₆ octahedron]", "Hf2": "6 As (3 at 2.71 and 3 at 2.73 Å) [HfAs₆ octahedron]", "As1": "3 Hf at 2.71 Å and 3 Sr at 3.07 Å", "As2": "6 Hf (3 at 2.72 and 3 at 2.73 Å)"}, "shortest_distances_of_other_pairs_Å": {"Hf–Hf": 3.8, "Sr–Sr": 3.91}, "lowest_mixture_of_other_formulas": [{"formula": "HfAs", "space_group": "P6_3/mmc", "share_of_atoms": 0.5, "formation_energy_eV_per_atom": -1.151, "structure_is_from": "the Materials Project"}, {"formula": "SrHfAs2", "space_group": "R-3m", "share_of_atoms": 0.5, "formation_energy_eV_per_atom": -1.328, "structure_is_from": "Alexandria"}], "energy_above_that_mixture_meV_per_atom": 47}, "notes_on_the_results": {"notes": ["Through its 6 As, Sr shares edges with 6 Sr and 6 Hf, and corners with 6 Hf. Through its 6 As, Hf1 shares edges with 12 Hf, and corners with 6 Hf (Hf–As–Hf 180°). Through its 6 As, Hf2 shares edges with 3 Sr and 9 Hf, and corners with 3 Sr and 3 Hf (Hf–As–Hf 180°).", "No lower state came from starting with parallel spins.", "Its electrons could fill whole bands, but these overlap the next by at least 1.13 eV."]}, "run_times": {"relaxation_and_ground_state": ["The learned potential PET-MAD, first guess at the structure, which DFT may not use (16 atoms): 13 s on 4 vCPUs (AMD EPYC).", "r²SCAN single point, 5 runs (16 atoms): from 17 s (36 k-points, spin-polarised) to 34 s (338 k-points) on 4 vCPUs (AMD EPYC), summing to 2.1 min.", "r²SCAN relaxation (16 atoms, 200 k-points, 4 steps): 27 s on 16 vCPUs (Intel Xeon).", "r²SCAN single point with band energies (16 atoms, 200 k-points, bands at 90 k-points): 15 s on 16 vCPUs (AMD EPYC).", "r²SCAN single point with density of states (16 atoms, 128 k-points, 1,024-point k-mesh for the density of states): 33 s on 16 vCPUs (Intel Xeon).", "r²SCAN+SOC single point with density of states (16 atoms, 128 k-points, 1,024-point k-mesh for the density of states): 63 s on 16 vCPUs (Intel Xeon).", "Together these used 46 vCPU-minutes."]}}